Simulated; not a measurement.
{"formula": "Mg5BiSb2", "space_group": "Immm", "property": "plasma frequency and Fermi velocity", "method": {"name": "r²SCAN+rVV10", "program": "The DFT code and BoltzTraP2 26.3.1", "known_error": "In our tests on 28 metals, its plasma frequencies missed the measured ones by 13% in the median and were mostly too high, most of all in the magnets Fe and FeSn, at 1.7 and 2.6 times the measured."}, "notes": ["BoltzTraP2 interpolated the bands from 1173 irreducible k-points. The sums over the Fermi surface are at 300 K, without spin–orbit coupling. The plasma frequency is Drude's, unscreened. All electrons are taken to have one mean free path λ, which isn't calculated. Correlations that make electrons heavier are left out."], "structure": {"cell": {"a": 4.236, "b": 6.875, "c": 13.81}, "sites": [["Mg", "2a", 0, 0, 0], ["Mg", "8l", 0, 0.2438, 0.3696], ["Bi", "2d", 0.5, 0, 0.5], ["Sb", "4i", 0, 0, 0.2001]], "relaxed_in": "r²SCAN+rVV10", "starting_structure": "a calculated one from the Alexandria database"}, "values": {"plasma_frequency_eV": 2.97, "rms_fermi_velocity_1e5_m_per_s": 6.31, "resistivity_times_mean_free_path_1e-16_ohm_m2": 36.8, "lowest_plasma_frequency_eV": 2.62, "highest_plasma_frequency_eV": 3.37, "resistivity_times_mean_free_path_along_best_axis_1e-16_ohm_m2": 27.0, "resistivity_times_mean_free_path_along_worst_axis_1e-16_ohm_m2": 47.1}, "ground_state": {"method": "r²SCAN+rVV10", "program": "dft", "energy_above_hull_meV_per_atom": 104, "magnetic_order": "none"}, "notes_on_the_results": {"notes": ["The plasma frequency is 3.37 eV along a, 2.86 along c and 2.62 along b, with a root mean square of 2.97. On their own k-mesh, these sums have 0.21 states per eV and atom at the Fermi level.", "The resistivity times λ is 27.0 × 10⁻¹⁶ Ω m² along a, 42.9 along c and 47.1 along b, with a harmonic mean of 36.8."]}, "run_times": {"this_property": ["r²SCAN+rVV10 single point with band energies, 7 runs (8 atoms, 243 k-points): from 7 s (bands at 171 k-points) to 29 s (bands at 1,173 k-points) on 16 vCPUs, summing to 1.7 min.", "BoltzTraP2, band interpolation and Boltzmann transport, 4 runs (8 atoms, 5 bands): from 5 s (77 irreducible k-points) to 11 s (1,173 irreducible k-points) on 4 vCPUs (AMD EPYC), summing to 27 s.", "Together these used 29 vCPU-minutes."]}}